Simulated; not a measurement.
{"formula": "ZrTi2Au6", "space_group": "C2/m", "property": "Bader charges", "method": {"name": "r²SCAN, with Bader's analysis of the density", "program": "our DFT code", "known_error": "In our tests on over 100 crystals, our DFT code's and VASP's mean charges of an element differed by 0.01 e in the median, and by about 0.3 e at most, in perchlorates, where our DFT code's match a calculation with all the electrons."}, "notes": ["A Bader charge is not an oxidation state: in a salt it's usually smaller, and in an alloy it also counts how the atoms share the space.", "Our own script averages the atoms' charges, and gives any maximum of the density on a bond between two like atoms of a non-metal or metalloid to those atoms.", "Electrons between the atoms, as in an electride, count as an atom's unless the density has a maximum there.", "The values leave out spin–orbit coupling.", "The remaining notes are on the crystal's structure and ground state.", "r²SCAN can give a metal moments that are too large, or that the real one lacks, and can choose the wrong order."], "values": {"mean_charges_e": {"Zr": 1.84, "Ti": 1.52, "Au": -0.81}, "mean_basin_volumes_Å3": {"Zr": 12.8, "Ti": 10.6, "Au": 21.0}}, "structure": {"cell": {"a": 4.937, "b": 15.096, "c": 4.948, "beta": 119.95}, "sites": [["Zr", "2a", 0, 0, 0], ["Ti", "4h", 0, 0.1669, 0.5], ["Au", "4i", 0.3299, 0, 0.6668], ["Au", "8j", 0.1644, 0.3324, 0.8334]], "relaxed_in": "r²SCAN", "starting_structure": "a calculated one from the Alexandria database"}, "ground_state": {"method": "r²SCAN", "program": "our DFT code", "energy_above_hull_meV_per_atom": 95, "magnetic_order": "antiferromagnetic"}, "run_times": {"this_property": ["Our DFT code, r²SCAN single point with Bader charges (18 atoms, 300 k-points, spin-polarised): 2.8 min on 16 vCPUs (Intel Xeon)."]}}